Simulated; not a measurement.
{"formula": "Au2O(SeO3)2", "space_group": "Pba2", "property": "point defect", "of": {"defect": "N on O's site", "site": ["O", "4c", 0.1223, 0.6247, 0.3614]}, "method": {"name": "r²SCAN+rVV10 supercell at one k-point, searched from several starting structures in PBEsol, corrected for its size, and set against HSE06's band edges", "program": "VASP 6.6.1, with our DFT code for the band edges and the permittivity, our DFT code for the search for higher spins, and pydefect 0.10.1 for the correction", "known_error": "Twenty-four acceptors' levels were 0.26 eV from measured ones on average, and mostly too deep; formation energies were 0.5 eV off for Schottky and Frenkel pairs, nearly all in halides, and a like calculation of neutral oxygen vacancies was 0.8 eV off."}, "notes": ["The remaining notes are on the crystal's structure and ground state.", "In our tests on compounds of Rh, Ir, Pd, Pt or Au with oxygen or a halogen, the gap in r²SCAN+rVV10 was typically 30 to 50% narrower than HSE06's, which may itself be too wide."], "caution": "Some of these results are doubtful; see the notes after them.", "values": {"host_band_gap_eV": 3.0, "stable_charges": null, "transition_levels": [{"charges": "+1/0", "above_valence_band_eV": null, "below_conduction_band_eV": null}, {"charges": "0/-1", "above_valence_band_eV": 1.98, "below_conduction_band_eV": 1.02}], "formation_energy_with_fermi_level_at_valence_band_top_eV": {"+1": null, "0": 4.43, "-1": 6.42}, "formation_energy_with_fermi_level_in_mid_gap_eV": 4.43, "growth_for_these_energies": {"chemical_potentials_from_elements_at_0_K_eV": {"N": -1.03, "O": -0.29}, "in_equilibrium_with": ["elemental Au", "N₂ gas at 1000 K and 1 bar", "solid Au₂O₃ from the Materials Project"]}, "unpaired_electrons": {"+1": null, "0": 1, "-1": 0}, "capture_of_a_carrier": {"charge_before": -1, "captures": "hole", "zero_phonon_line_eV": 1.98, "relaxation_energy_eV": 0.47, "mean_phonon_energy_meV": 61, "huang_rhys_factor": null, "classical_barrier_to_nonradiative_capture_eV": null, "emission_peak_if_radiative_eV": 1.51, "emission_width_at_300_K_eV": 0.44}}, "structure": {"cell": {"a": 6.911, "b": 11.419, "c": 3.977}, "sites": [["Au", "4c", 0.1927, 0.0645, 0], ["Se", "4c", 0.1059, 0.3271, 0.2644], ["O", "2a", 0, 0, 0.6879], ["O", "4c", 0.0324, 0.2107, 0.0148], ["O", "4c", 0.1223, 0.6247, 0.3614], ["O", "4c", 0.1587, 0.4173, 0.9298]], "relaxed_in": "r²SCAN+rVV10", "starting_structure": "a calculated one from the Materials Project"}, "ground_state": {"method": "r²SCAN+rVV10", "program": "our DFT code", "energy_above_hull_meV_per_atom": 5, "magnetic_order": "none"}, "notes_on_the_results": {"notes": ["Charges from +1 to −1 were calculated, in a supercell of 88 atoms whose images lie 10.5 Å apart. There, at one mean-value k-point, away from Γ, VASP relaxed ten defect structures with PBEsol, and then, with r²SCAN+rVV10, the best at each charge that the defect held. A relaxation stops, often at its first step in the second functional, once it is predicted to gain under 4 meV more in the first or 8 meV in the second, and that gain is counted. One that runs out of steps may have up to 50 meV left. The size correction (after Kumagai and Oba) uses a static permittivity of 4.3 to 9.6 by axis. Of three sites it is on the one that is lowest at a charge of −1, by 0.06 and 0.25 eV in PBEsol. Its other charges were started only there, and on another site its levels may differ. Of the four sites that O has, only three were calculated.", "Aligned by the mean electrostatic potential, HSE06's valence-band top lies 0.88 eV below r²SCAN+rVV10's, and its conduction-band bottom 0.48 eV above r²SCAN+rVV10's, whose gap is 1.64 eV with the supercell's settings. These values leave out spin–orbit coupling, which widens the ground state's gap by 0.03 eV. Unless it is said below, a deep level stays put while those edges move, so its depth changes by that edge's shift.", "At a charge of −1, it has 1 Se at 1.70 Å and 1 Au at 2.01 Å, where O had 1 Se at 1.71 Å and 1 Au at 2.04 Å. At a charge of 0, with one unpaired electron and 66% of the atoms' spin on one N, it has 1 Se at 1.81 Å and 1 Au at 1.99 Å, where O had 1 Se at 1.71 Å and 1 Au at 2.04 Å. At a charge of +1, it has 1 Se at 1.81 Å and 1 Au at 1.95 Å, where O had 1 Se at 1.71 Å and 1 Au at 2.04 Å.", "By these energies the crystal can't form from O₂ at 1000 K and 1 bar (−1.10 eV for O), so, of the growths that its competing phases allow, the one that needs the least of that gas is taken, whether or not it is the best. These energies put the crystal 5 meV per atom above its competing phases of other formulas, which is within the functional's error, so it is taken as level with them, which narrows the chemical potentials' range or fixes them.", "Where a closed shell's last filled and first empty orbitals lay close in energy and were at least partly localised, our DFT code relaxed it in r²SCAN+rVV10 both without spin and as a triplet. For the charge of +1, where they lay 0.04 eV apart, the triplet puts a hole into the valence band, and so isn't counted as a state of the defect; its total energy is 0.28 eV lower than the closed shell's. With the true, wider gap the defect might hold such a triplet, so the spin at +1 is unsure in r²SCAN+rVV10. No state with opposed spins and no net moment was sought.", "For the charge of +1 the higher spin is passed over only for how its spread carriers are counted. With the true, wider gap the defect might hold them otherwise than in r²SCAN+rVV10, and that spin might then be the lower. So the energy at a charge of +1 turns on that, and isn't settled. That leaves the list of stable charges and the level (+1/0) unsettled.", "At a charge of −1 the defect can capture a hole from the valence-band top, which frees 1.98 eV. The atoms then move, by 2.8 amu^½ Å in mass-weighted distance, and give 0.47 eV to phonons, so the emission peaks at 1.51 eV. Of that relaxation, 0.09 eV is the correction for the cell's size, mostly for the ions' polarisation beyond it. The motion and its forces are only those within the cell. By the forces that set off that motion, the phonons' mean energy is 61 meV. That makes the band 0.40 eV wide at half its height in the cold, and 0.44 eV at 300 K. The classical barrier to capture and the Huang–Rhys factor are too sensitive to the small forces that were left on the initial structure to be given. Any error in HSE06's gap passes into these energies. Stiff modes rule the phonons' mean energy, so a Huang–Rhys factor made from it would be a lower bound. The hole is taken from its band's edge, though by this method it first traps itself in this crystal, by 0.26 eV, which would lower the zero-phonon line by as much. In our tests in GaN, this method's emission peaks were 0.15 to 0.9 eV too low.", "This method gives each carrier all of its band edge's move from r²SCAN to HSE06, or none of it, though a carrier may really take a part. Carriers that several atoms near the defect share are given none, which may leave the calculated state too low at a charge of +1. So the energy at a charge of +1 turns on that, and isn't settled. That leaves the same results unsettled.", "By this method, the last hole at a charge of +1 is bound hardly more deeply, if at all, than one that traps itself in the perfect crystal, which gains 0.26 eV with its self-interaction avoided. So it may belong or pass to the host, and that charge may not be stable. Only the nearest neighbours are listed, so longer bonds may be left out. HSE06 often makes so wide a gap too narrow, by a few tenths of an eV or, in the widest, by over 2 eV, so levels may lie further from one edge or both than is given, and one just inside the true gap may be missed. The edges' error also passes into the formation energies of charged states, and of those with a shallow or localised carrier.", "With two or more holes, this defect may have a lower structure than the search found, since the atoms around it can then bond or move in more ways than were tried. So the values that this is likeliest to change aren't given, and the others are for the structures that were found."]}, "run_times": {"this_property": ["Our DFT code, r²SCAN single point, 2 runs (22 atoms): 20 s (30 k-points) and 49 s (120 k-points) on 4 vCPUs (AMD EPYC).", "Our DFT code, r²SCAN single point with band energies (22 atoms, 30 k-points, bands at 72 k-points): 19 s on 16 vCPUs (AMD EPYC).", "Our DFT code, r²SCAN single point with band energies, 3 runs (22 atoms): from 22 s (30 k-points, bands at 8 k-points) to 32 s (30 k-points, bands at 26 k-points) on 4 vCPUs (AMD EPYC), summing to 81 s.", "Our DFT code, HSE06 single point with band energies (22 atoms, 30 k-points, bands at 2 k-points): 1.9 min on 16 vCPUs (AMD EPYC).", "Our DFT code, r²SCAN DFPT Γ-point phonons, permittivity and Born charges with their ground state (22 atoms, 48 k-points, further k-points of its own for the field's response): 12 min on 4 vCPUs (Intel Xeon Platinum 8124M).", "pydefect, finite-size charge corrections, 12 runs: 2 to 3 s each on 4 vCPUs (AMD EPYC), summing to 28 s.", "Our DFT code, r²SCAN+rVV10 relaxation of a supercell's atoms, to compare its spins, 2 runs (88 atoms, 1 k-point): 8.7 min (4 steps) and 15 min (spin-polarised, 5 steps) on 4 vCPUs (Intel Xeon).", "Its runs, timed or not, include those on the perfect crystal, and any on an element, but not those behind its hull of competing phases."]}}